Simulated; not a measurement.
{"formula": "CuAs2O4", "space_group": "P4_2/mbc", "property": "relaxed structure and ground state", "method": {"name": "r²SCAN", "program": "VASP 6.6.1", "in_general": "The crystal is relaxed with density functional theory in VASP, a plane-wave PAW code, using r²SCAN, a meta-GGA functional, with spin. DFT starts from a learned potential's guess (PET-MAD or PET-OMat) where that lies near the starting structure, and from the starting structure too where the guess goes far. A few collinear magnetic orders are tried wherever a moment survives, and the relaxation keeps the starting symmetry unless such an order lowers it. All this is at 0 K, for perfectly ordered crystals, without zero-point energy, spin–orbit coupling, a Hubbard U or long-range dispersion forces. VASP gives the energies, forces and stresses, and our own optimiser moves the atoms and the cell, with the stress corrected for the finite cutoff.", "caveats": ["r²SCAN binds monovalent Cu in oxides too weakly against divalent Cu and the metal, by about 0.1 eV for each Cu atom in our test against measurement. So it makes Cu₂O unstable against CuO and Cu, though the real one is stable."]}, "notes": ["r²SCAN binds monovalent Cu in oxides too weakly against divalent Cu and the metal, by about 0.1 eV for each Cu atom in our test against measurement. So it makes Cu₂O unstable against CuO and Cu, though the real one is stable."], "structure": {"cell": {"a": 8.69, "c": 5.546}, "sites": [["Cu", "4d", 0, 0.5, 0.25], ["As", "8h", 0.1585, 0.2035, 0], ["O", "8g", 0.2045, 0.7045, 0.25], ["O", "8h", 0.1223, 0.4043, 0]], "relaxed_in": "r²SCAN", "starting_structure": "a measured one from the Crystallography Open Database", "before_relaxation": {"space_group": "P4_2/mbc", "cell": {"a": 8.592, "c": 5.573}, "sites": [["Cu", "4d", 0, 0.5, 0.25], ["As", "8h", 0.1613, 0.2008, 0], ["O", "8g", 0.2034, 0.7034, 0.25], ["O", "8h", 0.1246, 0.4029, 0]]}}, "values": {"volume_Å3_per_atom": 14.96, "density_g_per_cm3": 4.4, "formation_energy_eV_per_atom": -1.127, "cohesive_energy_eV_per_atom": 4.1, "band_gap_eV": 1.62, "least_direct_gap_eV": 1.84, "magnetic_order": "ferromagnetic", "net_spin_moment_μB_per_formula_unit": 1.0, "largest_atomic_spin_moment_μB": 0.69}, "measured": ["Measured at an unlisted temperature: a = 8.592 Å and c = 5.573 Å (Pertlik, Mineralogy and Petrology, 1975; COD 9009582). The relaxed volume is 1.8% larger. In the measured cell, the relaxed fractional coordinates put every atom within 0.04 Å of its measured place."], "notes_on_the_results": {"notes": ["Relaxed CuAs₂O₄: space group P4_2/mbc, 28 atoms in the primitive cell, 14.96 Å³ per atom, 4.40 g/cm³", "Neighbours: Cu has 6 O (4 at 1.93 and 2 at 2.51 Å). As has 3 O (1 at 1.77 and 2 at 1.83 Å) [AsO₃ trigonal pyramid]. O1 has 2 As at 1.83 Å (126° apart) and 1 Cu at 2.51 Å. O2 has 1 As at 1.77 Å and 2 Cu at 1.93 Å. The shortest Cu–Cu distance is 2.77 Å.", "Formation energy: −1.127 eV per atom, from fcc Cu (space group Fm-3m), black As (space group Cmce, not its usual form) and O₂ molecules.", "Magnetism: undecided, since the lowest states are too close to rank with confidence. The results here are for one of them, which is ferromagnetic, with a net moment of 1.00 μB per formula unit (μ₀M = 0.111 T). The moments within atomic spheres, whose radii are about 0.4 of each atom's shortest bond and so grow with it, are Cu 0.69, O2 0.13 μB.", "This is the lowest state found from 11 collinear starts. On the structure relaxed from parallel spins, rougher runs with fewer k-points give the states these energies in meV per Cu, by the share of Cu–Cu pairs that are opposed: half at 2.77 Å and none at 6.15 Å, −2.1; half at 2.77 Å and all at 6.15 Å, −2.0; parallel, 0; none at 2.77 Å and half at 6.15 Å, +1.4; all at 2.77 Å and all at 6.15 Å, +10.2. With each relaxed and with the full k-points, the lowest of them no longer lies lower. The list leaves out further states, from +2.1 up.", "Band gap (r²SCAN): 1.62 eV, from the top of the valence bands at M in the majority spin to the bottom of the conduction bands at A in the other. The least direct gap within one spin is 1.84 eV, at M."]}, "run_times": {"this_calculation": ["VASP, r²SCAN single point, 8 runs (28 atoms, light settings): from 4.1 min (12 k-points) to 11 min (16 k-points, spin-polarised) on 4 vCPUs (AMD EPYC), summing to 67 min.", "VASP, r²SCAN single point, 6 runs (56 atoms, spin-polarised): from 9.4 min (6 k-points, light settings) to 43 min (36 k-points) on 16 vCPUs, summing to 98 min.", "The learned potential PET-OMat, finite-difference Hessian to precondition DFT's relaxation, 7 runs: from 8 s (28 atoms) to 14 s (56 atoms) on 4 vCPUs (AMD EPYC), summing to 77 s.", "VASP, r²SCAN relaxation, 3 runs (28 atoms, spin-polarised): from 27 min (72 k-points, 3 steps) to 35 min (54 k-points, 4 steps) on 16 vCPUs (AMD EPYC), summing to 92 min.", "VASP, r²SCAN relaxation, 5 runs (spin-polarised): from 20 min (28 atoms, 72 k-points, 4 steps) to 2.7 h (56 atoms, 36 k-points, 7 steps) on 32 vCPUs (AMD EPYC), summing to 5.8 h.", "VASP, r²SCAN single point with band energies (28 atoms, 72 k-points, bands at 33 k-points, spin-polarised): 13 min on 16 vCPUs (AMD EPYC).", "Together these used 244 vCPU-hours."]}}